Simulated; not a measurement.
{"formula": "ErAgP2Se6", "space_group": "P-31c", "property": "relaxed structure and formation energy", "method": {"name": "r²SCAN+rVV10", "program": "our DFT code", "known_error": "On layered crystals in our tests, it missed measured formation enthalpies by 0.08 eV per atom and volumes by 1.9% on average. Its competing phases and elements may have used one too. Put on one zero, their energies agreed within 0.13 meV per atom in nine of ten, but about one magnetic run in fifty ended in another state."}, "notes": ["A learned potential took the relaxation's first steps, and DFT finished it. No distortion of lower symmetry was looked for, except any that an order of spins or orbitals brings, so the crystal may be unstable against one.", "The hull is built from a list of measured and predicted phases of these elements, in the same method. Most of those were relaxed by a learned potential and then loosely by DFT, which in a few left the potential's cell as it was.", "Through its 6 Se, Ag shares edges with 3 Er, and corners with 6 P. Through its 6 Se, Er shares edges with 3 Ag, and corners with 6 P. Through its 3 Se, P shares corners with 3 Ag and 3 Er.", "Our list of phases has no other structure of this formula, so none was compared.", "Er is calculated as trivalent, with its 4f electrons held in the core, so their moment and levels are left out. Its PAW file is pslibrary's, regenerated with an added f projector that was set by agreement with VASP.", "Holding 4f in the core leaves false steps in formation energy from one lanthanide to the next. The energy above the hull mostly cancels these steps. A frozen 4f shell overstates the lanthanides' contraction. In our r²SCAN tests against measured cells, insulators' volumes were typically 2% too large with Pr or Nd and 1 to 2% too small with Dy to Tm, against 0.5% too large with Y, La or Lu.", "r²SCAN+rVV10 puts Cu's and Ag's filled d levels too high, so such a compound's gap is typically 0.6 to 1.1 eV too narrow, and can close."], "values": {"formation_energy_eV_per_atom": -0.668, "energy_above_hull_meV_per_atom": 0, "band_gap_eV": 1.89, "gap_is_direct": false, "least_direct_gap_eV": 2.0, "density_g_per_cm3": 5.35, "volume_Å3_per_atom": 25.17, "magnetic_order_without_4f_moments": "none", "dimensions_of_bonding": 2, "is_polar": false, "nearest_neighbours_Å": {"P–Se": 2.19, "Er–Se": 2.83, "Ag–Se": 2.9}, "neighbours": {"Ag": "6 Se at 2.90 Å [AgSe₆ octahedron, angles 86 to 96°]", "Er": "6 Se at 2.83 Å [ErSe₆ octahedron, angles 84 to 99°]", "P": "3 Se at 2.19 Å and 1 P at 2.26 Å", "Se": "1 P at 2.19 Å, 1 Er at 2.83 Å and 1 Ag at 2.90 Å"}, "shortest_distances_of_other_pairs_Å": {"Ag–Er": 3.79}, "lowest_mixture_of_other_formulas": [{"formula": "ErPSe4", "space_group": "P-1", "share_of_atoms": 0.6, "formation_energy_eV_per_atom": -0.975, "structure_is_from": "OQMD"}, {"formula": "Ag2PSe3", "space_group": "P2_12_12_1", "share_of_atoms": 0.3, "formation_energy_eV_per_atom": -0.162, "structure_is_from": "the Materials Project"}, {"formula": "PSe", "space_group": "P2_1/c", "share_of_atoms": 0.1, "formation_energy_eV_per_atom": -0.082, "structure_is_from": "the Materials Project"}], "energy_above_that_mixture_meV_per_atom": -26}, "structure": {"cell": {"a": 6.567, "c": 13.478}, "sites": [["Ag", "2c", "1/3", "2/3", 0.25], ["Er", "2a", 0, 0, 0.25], ["P", "4f", "1/3", "2/3", 0.6663], ["Se", "12i", 0.0199, 0.3438, 0.6175]], "relaxed_in": "r²SCAN+rVV10", "before_relaxation": {"source": "a calculated one from the Materials Project", "space_group": "P-31c", "cell": {"a": 6.654, "c": 15.232}, "sites": [["Ag", "2c", "1/3", "2/3", 0.25], ["Er", "2a", 0, 0, 0.25], ["P", "4f", "1/3", "2/3", 0.6753], ["Se", "12i", 0.0221, 0.3438, 0.6316]]}}, "notes_on_the_results": {"notes": ["The strongest bonds, judged by their lengths, form layers, and the shortest contact between those is Se–Se at 3.85 Å.", "The formation energy is relative to fcc Ag, hcp Er (taken without spin, though weak 5d moments would lower that metal by about 20 meV per atom in r²SCAN with 4f frozen), black P (measured enthalpies usually start from red P or else from white P, which lies higher) and trigonal Se.", "No moments survive from a start with parallel spins.", "The band gap is indirect, from a point near k = (0.2, 0.2, 0.17) to a point near k = (0.62, −0.29, 0.11). At their nearest, the two edges' k-points lie 0.24 Å⁻¹ apart. The least direct gap lies at a point near k = (0.29, 0.29, 0). Here k is in the reciprocal axes of the conventional cell."]}, "run_times": {"relaxation_and_ground_state": ["The learned potential PET-OMat, first guess at the structure, which DFT may not use (20 atoms): 14 s on 4 vCPUs (AMD EPYC).", "Our DFT code, r²SCAN+rVV10 single point (20 atoms, 32 k-points, spin-polarised): 13 s on 16 vCPUs (AMD EPYC).", "Our DFT code, r²SCAN+rVV10 relaxation, 3 runs (20 atoms): from 11 s (32 k-points, 2 steps) to 25 s (32 k-points, 8 steps) on 16 vCPUs (AMD EPYC), summing to 48 s.", "Our DFT code, r²SCAN+rVV10 single point with band energies, 4 runs (20 atoms, 32 k-points): from 10 s (bands at 24 k-points) to 17 s (bands at 40 k-points) on 16 vCPUs (AMD EPYC), summing to 52 s.", "Together these used 31 vCPU-minutes."]}}